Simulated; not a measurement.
{"formula": "KCd(CO3)F", "space_group": "P-6c2", "property": "lattice thermal conductivity", "of": {"temperature_K": 300}, "method": {"name": "the phonons' Boltzmann equation with three-phonon, four-phonon and isotope scattering, and wave-like tunnelling between branches, on forces from r²SCAN", "program": "The DFT code, phono3py 4.13 and FourPhonon 1.3, with our own scripts for the force constants", "known_error": "In our tests near 300 K, some in PBEsol, crystals that were too anharmonic for this method or had imaginary modes came out at 0.3 to 4 times the measured value."}, "notes": ["Wavevectors q are in the reciprocal axes of the conventional cell.", "The remaining notes are on the crystal's structure and ground state.", "The gap in r²SCAN is typically 20 to 30% too narrow, by our tests."], "caution": "Some of these results are doubtful; see the notes after them.", "values": {"conductivity_W_per_m_K": null}, "structure": {"cell": {"a": 5.124, "c": 8.9}, "sites": [["K", "2a", 0, 0, 0], ["Cd", "2d", "1/3", "2/3", 0.25], ["C", "2f", "2/3", "1/3", 0.25], ["O", "6k", 0.3858, 0.1308, 0.25], ["F", "2c", "1/3", "2/3", 0]], "relaxed_in": "r²SCAN", "starting_structure": "a measured one from the Crystallography Open Database"}, "ground_state": {"method": "r²SCAN", "program": "dft", "energy_above_hull_meV_per_atom": 0, "magnetic_order": "none"}, "notes_on_the_results": {"notes": ["The conductivity isn't settled, since at 300 K the calculated widths of its phonons are on average 27.8% of their frequencies, counting none as over 100%, and we trust this perturbation theory only up to 8%. Without four-phonon scattering, whose calculated rates are unsure once they are so high, the mean width would be 12.9%. The fitted force constants give no imaginary phonon.", "The solution itself came to 0.63 W/(m K), as a mean over directions. That and the figures below may be far off, and count as no values. In our tests, crystals that were too anharmonic mostly came out at 0.4 to 0.9 times their measured conductivities, but CuI at 4 times. The force constants were fitted to the forces in 86 randomly displaced supercells, with Born charges found by perturbation theory with r²SCAN.", "By direction, the solution came to 0.57 W/(m K) in the plane of a and b, and 0.77 along c.", "The heat capacity is 2.10 MJ/(m³ K). In displacements as large as classical thermal motion's, the cubic forces are 15% of the harmonic ones. The strongest bonds set that figure, which says little of a loosely held atom. Over all the modes, most of which carry little heat, the phonons' widths are on average 27.8% of their frequencies, and would be 12.9% without four-phonon scattering. Four-phonon collisions make 39% of the scattering of those that carry the heat.", "Half of the heat is carried by phonons below 47 cm⁻¹, and nine tenths below 246, in a spectrum that reaches 1520 and whose widest gap runs from 1085 to 1435. Half is carried by free paths of over 2.2 nm, in modes that hold 1.0% of the heat capacity. Half is carried by phonons that are faster than 2.0 km/s, and half by those that live longer than 0.91 ps. These medians follow whichever modes still carry the heat, so more scattering can raise them.", "By frequency, in steps of 50 cm⁻¹ from zero, the shares of the heat are 54, 13, 12, 3, 9 and 4%, with 4% above 300. By branch, counted from the lowest at each wavevector, the first 6 carry 16, 19, 21, 2, 7 and 1%, and the other 36 together 34%.", "These are the 8 modes with the largest shares of the heat on this mesh of 605 wavevectors, each with its number of equivalent wavevectors, its frequency, speed and lifetime, and their joint share: branch 3 at q = (1/11, 0, 1/5), ×12, 45 cm⁻¹, 4.5 km/s, 1.6 ps, 7.2%; branch 3 at q = (1/11, 0, 0), ×6, 30 cm⁻¹, 4.0 km/s, 2.5 ps, 5.0%; branch 3 at q = (0, 0, 1/5), ×2, 39 cm⁻¹, 5.1 km/s, 3.5 ps, 4.5%; branch 1 at q = (1/11, 0, 0), ×6, 14 cm⁻¹, 2.0 km/s, 9.5 ps, 4.5%; branch 2 at q = (1/11, 0, 1/5), ×12, 29 cm⁻¹, 2.7 km/s, 2.5 ps, 4.1%; branch 2 at q = (1/11, 0, 0), ×6, 15 cm⁻¹, 2.1 km/s, 5.7 ps, 3.2%; branch 2 at q = (0, 0, 1/5), ×2, 15 cm⁻¹, 2.0 km/s, 13 ps, 2.7%; branch 1 at q = (0, 0, 1/5), ×2, 15 cm⁻¹, 2.0 km/s, 13 ps, 2.7%. The modes nearest Γ also stand for the longer waves that the mesh misses, so their shares, and those of the lowest frequencies, depend on the mesh. The four-phonon rates are sampled at random, so the lifetime and share of a mode that is scattered mostly that way can be far off.", "It would be 43% higher without four-phonon scattering, the same with one isotope of each element, and the same by relaxation times, which treat every collision as resisting the flow. Tunnelling between modes gives 55% of it, or 0.35 W/(m K), which is left out of the shares of the heat above. Our own correction for the longest sound waves, which phono3py's mesh samples poorly, gives 7% of the conductivity. In grains of 100 nm, whose walls scatter every phonon, it is 0.62 W/(m K), or 98% as much. Of the heat in those grains, tunnelling aside, half is carried below 49 cm⁻¹ and nine tenths below 248, and the lowest three branches carry 53%. With the bulk crystal's tunnelling, the conductivity within such a grain is 0.55 W/(m K) along a, 0.55 along b and 0.74 along c. Tunnelling isn't calculated again for the mean values without four-phonon scattering, with one isotope of each element and in grains, but is held at 0.35 W/(m K).", "By the fitted force constants, the lowest optical mode at Γ is 62 cm⁻¹, moving the atoms mostly perpendicular to c, with 72% of its kinetic energy on Cd and 23% on O; and the lowest mode of the waves that double the cell, at A, is 38 cm⁻¹, moving the atoms mostly perpendicular to c, with 52% of its kinetic energy on Cd, 21% on O and 13% on K. Under 40 cm⁻¹ the fit can be off by tens of cm⁻¹, and can hide a weak instability.", "At 300 K its phonons are strongly damped. Heat then also shifts their frequencies, which is left out, and can change the value by a third or more. The widths and the four-phonon share may be too high, and the conductivity too low, since the crystal has stiff bonds, with phonons up to 1520 cm⁻¹, and where such bonds swing, as in a molecular ion, this method can overstate four-phonon scattering.", "A separate calculation of its harmonic spectrum, by frozen waves, found no imaginary mode at its own wavevectors.", "The remaining notes are on the crystal's structure and ground state.", "Learned potentials relaxed some other structures of this formula and put them higher, and DFT didn't calculate them, so one may still be lower."]}, "run_times": {"this_property": ["Drawing of randomly displaced supercells: 1 s on 4 vCPUs (AMD EPYC).", "r²SCAN single point, 72 runs: from 8 s (56 atoms, 6 k-points) to 28 s (70 atoms, 2×2×2 k-mesh) on 16 vCPUs (AMD EPYC), summing to 16 min.", "r²SCAN single point, 18 runs: from 15 s (42 atoms, 6 k-points) to 34 s (70 atoms, 3 k-points) on 4 vCPUs (AMD EPYC), summing to 6.4 min.", "r²SCAN DFPT permittivity and Born charges with their ground state (14 atoms, 75 k-points, further k-points of its own for the field's response): 13 s on 16 vCPUs (AMD EPYC).", "phono3py and FourPhonon, phonon Boltzmann transport with three-phonon scattering and randomly sampled four-phonon processes, after a fit of force constants to given forces (14 atoms, 605 three-phonon q-points): 2.3 min on 16 vCPUs (AMD EPYC).", "Together these used 5.3 vCPU-hours."]}}